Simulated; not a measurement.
{"material": "amorphous SiO₂/largely crystalline HfO₂ with an oxide layer of 50% Mg and 50% Y", "family": "dipole layers between amorphous silica and largely crystalline hafnia", "design": {"dopant": "Mg", "codopant": "Y", "share": 50}, "added_cations_1e14_per_cm2": {"Mg": 3.63, "Y": 3.63}, "method": "Learned potentials made this structure. NEP89 quenched the two films, and PET-MAD relaxed them, and then, with every mass set to 25 u, melted the middle of the stack at 5000 K, held it at 3200 K for 4.5 ps, cooled it to 1400 K in 9 ps and then to 100 K, and relaxed it. r²SCAN at 500 eV (PAW, Γ point, dipole correction) then relaxed it for up to 12 steps, towards 0.12 eV/Å. Atoms tagged 0 stayed where the potentials put them, and those tagged 2 moved as one body. The undoped stacks' and crystalline oxides' values were calculated beforehand in the DFT code, with the same PAW files. A threshold shift is the vacuum step of a blank, which is the same stack with a layer of HfO₂, less this stack's.", "check_against_measurements": "This method missed its check: for six elements, differences between mean shifts were 0.32 V off, where 0.25 was allowed and predicting no change gives 0.44. That supports a large change's direction, and not its size. The other quantities are unchecked. Measured with Y alone, in other stacks: −0.14 V for 0.1 nm of its oxide, and −0.22 V for 0.7 nm (Zheng et al., IEEE Transactions on Electron Devices, 2022).", "limits": "There is no silicon channel, gate metal or fixed charge, and the layer was put at the interface by hand. The potentials have no explicit long-range electrostatics. PET-MAD's energies favour large dipoles more than r²SCAN's do, so it probably exaggerates differences between layers. The slab's free faces can set its gap. The melt's height is fixed by an assumed volume for each oxide, which the added thickness mostly repeats.", "note": "This is one small glass. Its step scatters from glass to glass by 0.6 to 1.2 V, depending on the layer, so only the mean of many is a prediction. A state's shares are as the DFT code divides it among the atoms, and another division would give other shares.", "zero_of_the_shifts": "The blank only adds HfO₂ to HfO₂, which should shift nothing, yet its vacuum step lies 0.26 ± 0.05 V from that of the stack with no layer, for an unknown cause. So the zero of these shifts is unsure by about that much, and those from the blank were mostly more negative than the measured ones.", "threshold_shift_of_all_cells_V": {"mean": -0.422, "standard_error": 0.072, "cells": 128, "mean_from_the_stack_with_no_layer": -0.158}, "r2SCAN": {"vacuum_step_hafnia_less_silica_eV": -1.362, "slab_gap_eV": 4.414, "highest_filled_state_shares": {"Si": 0.0, "O": 0.94, "Hf": 0.05, "Y": 0.01, "Mg": 0.01}, "lowest_empty_state_shares": {"Si": 0.0, "O": 0.4, "Hf": 0.6, "Y": 0.0, "Mg": 0.0}, "threshold_shift_V": -0.118, "largest_force_left_eV_per_angstrom": 0.117, "dopants": {"Mg": {"effective_coordination_number": 4.44, "oxygen_bond_angstrom": 2.044, "share_of_its_oxygens_on_Si": 0.47, "share_of_its_oxygens_on_Hf": 0.67}, "Y": {"effective_coordination_number": 4.57, "oxygen_bond_angstrom": 2.219, "share_of_its_oxygens_on_Si": 0.72, "share_of_its_oxygens_on_Hf": 0.44}}, "Si_O_Si_bridges": 39, "oxygens_on_one_Si": 18, "O_O_bonds": 0}, "structure_from_the_learned_potentials": {"cell_angstrom": [10.5, 10.5, 29.0], "elements": "Si O Si O O O O O O Si O O Si O O O Si O O O Si O O O Si O O O O O Si O Si Si Si Si Si Si O O O O O Si Si O O O Si O O Si O Si Si O O Si O Si O O O O Si O O O O O Si O O Hf O O O O O O O O Hf Hf O Hf O O Hf O O O O O O O O O Hf Hf Hf Hf Hf Hf Hf O Hf O O O O O Hf Hf Hf Hf O O O Hf O O O Hf O O O Hf O O O O O Hf Hf O O O O Hf O Hf O O Y Mg Mg O Mg Y O O O O O O O Y Y O O Mg", "tags": "001010011000010001111111000001010000111000110110110101100110010001101110211221221112112121212112221212111221111211212211222211222212122112121221111111111111111111", "positions_angstrom": [[4.132, 8.754, 6.11], [2.688, 8.373, 5.408], [9.455, 0.027, 12.556], [7.721, 10.191, 6.471], [7.201, 9.62, 10.884], [3.812, 10.216, 6.718], [1.936, 1.716, 6.228], [3.607, 0.775, 11.206], [4.569, 8.939, 12.231], [5.612, 3.394, 6.822], [0.353, 2.418, 8.318], [10.269, 0.332, 6.824], [8.254, 7.881, 8.646], [9.549, 3.255, 10.395], [8.756, 3.938, 8.081], [3.432, 5.638, 8.528], [9.342, 2.672, 8.912], [1.547, 2.136, 10.854], [2.367, 7.462, 12.384], [3.886, 3.183, 10.184], [3.848, 7.645, 11.618], [6.095, 4.585, 10.801], [6.279, 2.028, 10.617], [1.514, 6.213, 10.27], [0.407, 1.832, 6.78], [3.043, 1.366, 8.498], [9.001, 9.326, 8.628], [4.945, 4.82, 6.399], [0.233, 7.231, 5.73], [0.081, 6.333, 12.663], [9.237, 6.753, 6.168], [3.518, 7.833, 10.047], [8.638, 3.799, 6.454], [2.546, 6.866, 9.153], [3.883, 5.871, 6.973], [1.753, 7.31, 6.256], [1.472, 6.114, 11.906], [5.969, 2.221, 17.621], [0.916, 5.523, 16.348], [9.83, 2.774, 5.953], [2.514, 5.866, 6.078], [5.71, 3.415, 8.426], [10.322, 3.036, 12.787], [3.144, 4.01, 13.596], [7.04, 8.724, 6.252], [6.722, 5.223, 13.366], [2.489, 2.558, 13.908], [8.46, 1.379, 8.434], [5.517, 3.27, 10.004], [0.362, 0.164, 13.443], [4.424, 7.41, 6.998], [7.987, 8.379, 11.477], [5.634, 8.903, 5.448], [5.549, 4.995, 12.261], [0.009, 2.358, 11.351], [9.16, 6.843, 7.791], [8.917, 5.226, 5.74], [3.02, 1.821, 10.102], [8.213, 7.365, 10.194], [3.354, 1.25, 6.929], [6.888, 8.104, 7.774], [2.216, 4.827, 12.519], [7.098, 3.296, 6.157], [4.581, 2.198, 6.418], [8.854, 0.055, 7.584], [4.59, 3.827, 12.855], [6.2, 1.451, 16.237], [1.863, 7.658, 7.875], [7.26, 7.706, 12.735], [4.677, 6.339, 12.006], [4.379, 9.238, 13.897], [8.114, 7.74, 5.505], [9.181, 1.548, 23.538], [7.009, 8.187, 17.628], [7.936, 1.466, 20.027], [6.372, 1.545, 23.588], [9.182, 5.05, 23.535], [0.608, 7.068, 18.922], [1.442, 3.297, 21.776], [3.937, 8.546, 23.539], [3.141, 6.862, 17.728], [3.406, 4.743, 15.036], [1.696, 8.487, 17.95], [10.476, 10.295, 23.164], [7.302, 8.758, 15.615], [3.868, 3.543, 19.396], [3.932, 1.553, 23.534], [2.22, 3.416, 18.206], [7.809, 1.547, 22.065], [5.387, 8.478, 18.918], [3.973, 6.796, 21.579], [8.692, 6.401, 14.869], [9.188, 8.548, 23.538], [5.157, 5.086, 19.351], [7.791, 10.071, 17.724], [3.929, 5.05, 23.539], [6.371, 5.046, 23.589], [3.967, 3.304, 21.579], [7.492, 0.251, 15.385], [5.226, 6.797, 23.164], [6.807, 7.071, 14.595], [2.561, 5.048, 22.063], [8.702, 3.273, 19.358], [9.273, 6.626, 19.483], [4.181, 6.768, 19.468], [6.692, 3.297, 21.775], [10.479, 6.797, 23.16], [2.933, 10.227, 17.922], [0.401, 9.963, 18.633], [8.258, 8.465, 19.771], [2.878, 1.498, 19.894], [9.218, 3.296, 21.581], [9.566, 5.367, 16.451], [1.49, 1.35, 18.285], [7.809, 5.047, 22.064], [4.205, 10.235, 19.439], [9.221, 10.295, 21.58], [1.122, 5.048, 23.586], [1.185, 8.425, 16.067], [9.015, 10.438, 19.262], [1.122, 1.546, 23.592], [6.378, 8.548, 23.59], [6.695, 10.296, 21.772], [5.221, 3.297, 23.162], [10.135, 1.862, 18.867], [4.636, 7.803, 14.598], [6.697, 6.798, 21.778], [5.229, 10.295, 23.163], [1.445, 10.297, 21.776], [3.972, 10.294, 21.581], [2.693, 5.183, 19.954], [9.222, 6.798, 21.578], [9.244, 0.848, 15.782], [2.564, 8.548, 22.064], [2.558, 1.548, 22.065], [2.913, 8.536, 19.928], [5.421, 1.247, 18.856], [1.448, 6.799, 21.77], [8.51, 6.874, 17.632], [10.472, 3.296, 23.165], [6.006, 6.712, 16.486], [7.814, 8.547, 22.066], [1.128, 8.546, 23.587], [8.021, 5.099, 20.033], [0.946, 8.51, 14.034], [3.002, 3.214, 16.309], [2.44, 0.882, 12.849], [9.441, 8.935, 12.163], [1.443, 5.281, 18.284], [0.151, 2.093, 14.882], [5.5, 10.379, 14.076], [9.916, 4.711, 18.431], [8.086, 0.476, 13.314], [7.29, 3.087, 18.005], [9.784, 0.904, 11.241], [9.349, 3.861, 15.163], [2.845, 9.762, 13.955], [9.003, 4.876, 13.263], [5.912, 0.407, 11.861], [4.644, 3.174, 17.452], [1.648, 1.753, 16.382], [4.051, 6.421, 16.002]]}, "structure_after_r2SCAN": {"cell_angstrom": [10.5, 10.5, 29.0], "elements": "Si O Si O O O O O O Si O O Si O O O Si O O O Si O O O Si O O O O O Si O Si Si Si Si Si Si O O O O O Si Si O O O Si O O Si O Si Si O O Si O Si O O O O Si O O O O O Si O O Hf O O O O O O O O Hf Hf O Hf O O Hf O O O O O O O O O Hf Hf Hf Hf Hf Hf Hf O Hf O O O O O Hf Hf Hf Hf O O O Hf O O O Hf O O O Hf O O O O O Hf Hf O O O O Hf O Hf O O Y Mg Mg O Mg Y O O O O O O O Y Y O O Mg", "tags": "001010011000010001111111000001010000111000110110110101100110010001101110211221221112112121212112221212111221111211212211222211222212122112121221111111111111111111", "positions_angstrom": [[4.132, 8.754, 6.11], [2.688, 8.373, 5.408], [9.452, 0.011, 12.48], [7.721, 10.191, 6.471], [7.186, 9.618, 10.827], [3.812, 10.216, 6.718], [1.936, 1.716, 6.228], [3.616, 0.764, 11.194], [4.548, 8.919, 12.2], [5.612, 3.394, 6.822], [0.353, 2.418, 8.318], [10.269, 0.332, 6.824], [8.254, 7.881, 8.646], [9.555, 3.256, 10.391], [8.756, 3.938, 8.081], [3.432, 5.638, 8.528], [9.342, 2.672, 8.912], [1.555, 2.117, 10.829], [2.354, 7.425, 12.357], [3.89, 3.174, 10.178], [3.832, 7.626, 11.597], [6.097, 4.59, 10.752], [6.295, 2.037, 10.633], [1.502, 6.202, 10.24], [0.407, 1.832, 6.78], [3.043, 1.366, 8.498], [9.001, 9.326, 8.628], [4.945, 4.82, 6.399], [0.233, 7.231, 5.73], [0.06, 6.285, 12.602], [9.237, 6.753, 6.168], [3.511, 7.838, 10.031], [8.638, 3.799, 6.454], [2.546, 6.866, 9.153], [3.883, 5.871, 6.973], [1.753, 7.31, 6.256], [1.459, 6.079, 11.868], [5.963, 2.173, 17.486], [0.884, 5.412, 16.18], [9.83, 2.774, 5.953], [2.514, 5.866, 6.078], [5.71, 3.415, 8.426], [10.336, 2.992, 12.758], [3.152, 3.989, 13.53], [7.04, 8.724, 6.252], [6.717, 5.204, 13.297], [2.516, 2.537, 13.878], [8.46, 1.379, 8.434], [5.519, 3.257, 9.996], [0.365, 0.148, 13.353], [4.424, 7.41, 6.998], [7.952, 8.376, 11.447], [5.634, 8.903, 5.448], [5.54, 4.982, 12.206], [0.023, 2.332, 11.318], [9.16, 6.843, 7.791], [8.917, 5.226, 5.74], [3.03, 1.811, 10.095], [8.192, 7.349, 10.183], [3.354, 1.25, 6.929], [6.888, 8.104, 7.774], [2.214, 4.789, 12.456], [7.098, 3.296, 6.157], [4.581, 2.198, 6.418], [8.854, 0.055, 7.584], [4.599, 3.8, 12.796], [6.225, 1.449, 16.086], [1.863, 7.658, 7.875], [7.206, 7.73, 12.703], [4.66, 6.317, 11.964], [4.367, 9.201, 13.864], [8.114, 7.74, 5.505], [9.172, 1.482, 23.39], [7.016, 8.129, 17.554], [7.917, 1.403, 19.885], [6.364, 1.48, 23.44], [9.173, 4.984, 23.388], [0.603, 6.993, 18.79], [1.434, 3.231, 21.628], [3.929, 8.481, 23.391], [3.103, 6.786, 17.599], [3.419, 4.718, 14.961], [1.676, 8.422, 17.833], [10.468, 10.229, 23.017], [7.318, 8.685, 15.548], [3.838, 3.475, 19.249], [3.924, 1.487, 23.386], [2.207, 3.341, 18.057], [7.801, 1.482, 21.917], [5.362, 8.416, 18.805], [3.965, 6.73, 21.431], [8.68, 6.338, 14.76], [9.179, 8.483, 23.391], [5.128, 5.023, 19.219], [7.749, 10.038, 17.612], [3.921, 4.984, 23.392], [6.362, 4.98, 23.441], [3.958, 3.238, 21.431], [7.497, 0.178, 15.325], [5.218, 6.731, 23.017], [6.799, 7.01, 14.543], [2.552, 4.982, 21.915], [8.695, 3.208, 19.226], [9.274, 6.546, 19.344], [4.158, 6.699, 19.331], [6.684, 3.232, 21.628], [10.47, 6.731, 23.012], [2.924, 10.151, 17.789], [0.38, 9.897, 18.482], [8.236, 8.393, 19.615], [2.869, 1.43, 19.755], [9.21, 3.23, 21.434], [9.537, 5.292, 16.333], [1.483, 1.265, 18.157], [7.8, 4.982, 21.917], [4.192, 10.164, 19.302], [9.212, 10.23, 21.433], [1.114, 4.982, 23.438], [1.125, 8.344, 15.966], [9.007, 10.384, 19.129], [1.113, 1.48, 23.444], [6.37, 8.483, 23.442], [6.687, 10.23, 21.625], [5.213, 3.232, 23.015], [10.127, 1.786, 18.755], [4.624, 7.758, 14.541], [6.688, 6.733, 21.63], [5.22, 10.23, 23.015], [1.437, 10.232, 21.629], [3.963, 10.228, 21.434], [2.669, 5.118, 19.805], [9.213, 6.733, 21.431], [9.27, 0.725, 15.709], [2.556, 8.482, 21.917], [2.55, 1.482, 21.918], [2.888, 8.472, 19.789], [5.411, 1.172, 18.694], [1.44, 6.733, 21.623], [8.514, 6.814, 17.504], [10.464, 3.23, 23.017], [5.993, 6.662, 16.428], [7.805, 8.482, 21.918], [1.12, 8.48, 23.44], [8.012, 5.031, 19.89], [0.927, 8.49, 13.944], [3.008, 3.103, 16.15], [2.443, 0.854, 12.832], [9.418, 8.917, 12.108], [1.444, 5.217, 18.115], [0.108, 2.046, 14.831], [5.5, 10.326, 14.045], [9.918, 4.644, 18.313], [8.092, 0.456, 13.253], [7.269, 3.049, 17.888], [9.783, 0.888, 11.168], [9.255, 3.775, 15.08], [2.836, 9.729, 13.926], [8.983, 4.812, 13.171], [5.902, 0.385, 11.834], [4.632, 3.113, 17.32], [1.64, 1.653, 16.265], [4.05, 6.364, 15.911]]}, "run_times": ["melt and quench of 2 cells with the learned potential PET-MAD, 64 runs (162 atoms): 3,751 to 5,517 s each on 4 vCPUs (AMD EPYC).", "r²SCAN relaxation, 128 runs (162 atoms): 134 to 1,151 s each on 16 vCPUs (AMD EPYC, Intel Xeon).", "HSE06 single point, 4 runs (162 atoms): 426 to 586 s each on 16 vCPUs (AMD EPYC)."]}